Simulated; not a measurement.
{"step": "Cu(dmap)2* → Cu(dmap)* + dmap*", "covered_by": "O*, 20 in the cell, or 10.9 a nm²", "abbreviations": {"dmap": "1-dimethylamino-2-propoxide, C5H12NO"}, "face": "θ-CuAl₂(001)", "about": "Part of a network of reactions for the thermal atomic layer deposition of CuAl2 on itself. The slab was cut from the crystal at rev-vdW-DF2's lattice (a = 6.044, c = 4.870 Å), and is 7.1 Å thick, with its lowest 55% of atoms held and Al outermost. In rev-vdW-DF2 it had the lowest surface energy of 29 endings of 9 low-index faces that aren't polar, each in its smallest cell, at chemical potentials midway between those of the film's equilibria with its two neighbouring solids. In rev-vdW-DF2's tests of this slab with Cl, CO and an adatom, a finer k-mesh than the energies' moved an energy of adsorption by up to 0.07 eV (5.8%), a wider cell (where the site was the same) by 0.02 eV (1.8%), and more held layers by 0.10 eV (8.0%), where the percentages are of those energies' mean size. The film is taken to be this form of the crystal, though it may grow in another, or be amorphous.", "method": "Plane-wave PAW DFT in our DFT code. rev-vdW-DF2 made the structures and vibrations, from starts that learned potentials proposed, and r²SCAN+rVV10, optB88-vdW and RPBE are single points on those structures. optB88-vdW is close kin to rev-vdW-DF2, so their agreement shows little. RPBE has no dispersion, so it binds large fragments too weakly, to the slab and to each other. A star marks what is adsorbed. Energies are electronic, with no zero-point energy unless they say so. PET-MAD ran with D3 dispersion. The slab is Al80Cu30, with its lowest 60 atoms held, in a cell of 1.83 nm² by 25 Å, with a dipole correction. Its k-mesh is 2×2 shifted for structures and 3×3 for energies, which are extrapolated from a Gaussian smearing of 0.2 eV. Each energy had a search for lower electronic states. rev-vdW-DF2's also tested for a magnet, and the other methods have spin only where it found one. In a bond or a structure the slab's atoms are marked (s) and the layer's (l), and z is from the slab's highest atom under the layer alone. Atoms count as bonded within 1.22 times the sum of their covalent radii plus 0.1 Å, and hollows of different stacking aren't told apart. Wavenumbers are with the slab held still, so by the reduced mass the stretch of a bond to one of its atoms is too low, by up to about half where that atom is much the lighter. The layer is held still too, so the stretch of a heavy atom's bond to one of its light atoms can be several times too low. The layer's copies are spectators, and whatever the equation names is added to them. Every structure has that same count, which stay whole on the slab but are arranged anew, and its energy is taken against the layer alone, as its own search arranged it, which needn't be the lowest way. What is added can squeeze the spectators into the rest of a small cell, which can cost more than on a wide face at this coverage. Only a metal atom that is added, bare or in a complex, may bond to spectators, and not if one of its ligands is their like. Any other bond to one counts as another species, and so as another step. Whether such a layer would form, or last at a process's temperature, isn't tested here. Each reactant and product is at its lowest found, in a cell of its own with the whole layer. But Cu(dmap)2* was sought by landing the free molecule, so a lower form may lie behind a barrier. A path may pass through such a form, and the values still count from the given one.", "the_layer_alone_in_rev-vdW-DF2": {"copies_by_their_bonds": {"O to 3 Al": 16, "O to 2 Al and 1 Cu": 3, "O to 4 Al": 1}, "copies_under_a_slab_atom": 1, "it_rebuilds_the_face": "It moves atoms of the slab by up to about 1.0 Å."}, "search": "The learned potential PET-MAD began 32 scans, tried tops in 64 further arrangements of the spectators, and refined the lowest. A further search put DFT's top on the clean face among the spectators. DFT tried only the lowest few paths, and a lower one may exist. Moves between sites, of the spectators too, are taken to be faster than the step.", "known_errors": ["Against 15 barriers of small molecules on Ru, Rh, Ir and NiAl, derived from measurements (three are those of functionals that match molecular beams, one of them RPBE), the mean absolute error was 0.41 eV (46% of the mean size) in rev-vdW-DF2, 0.50 (55%) in r²SCAN+rVV10, 0.35 (39%) in optB88-vdW and 0.16 (18%) in RPBE. On average rev-vdW-DF2 put the 7 from the gas 0.56 eV (77%) too low, the 5 splittings on the surface 0.29 eV (31%) too low and the 3 recombinations 0.28 eV (22%) too high. In rev-vdW-DF2, 29 differences between them of over 0.2 eV (0.87 on average) were 58% off, and 86% had the right sign. So rev-vdW-DF2 missed our pass mark (0.2 eV and 25%, with differences under 50% off and 85% right in sign). RPBE met it. Trends between faces are barely tested. No measured case had a halogen, a precursor or a large ligand, or was on Mo or a silicide.", "In all 26 whole reactions that were checked against tabulated enthalpies (of metal halides, carbonyls and RuO₄), all four methods put the way from the gaseous precursor to the film too far uphill, by a mean 1.6 to 1.9 eV a molecule (47% to 57% of the mean size). Their spread doesn't show this error, and how it's shared among the steps is unknown.", "That check is of clean faces. Among spectators only two values were checked, water's binding among O on Ru and CO's barrier to burning among O on Rh (with 0.44 of a layer, against the measured 0.5), and the mean absolute error was 0.18 eV (20% of the mean size) in rev-vdW-DF2, 0.33 (37%) in r²SCAN+rVV10, 0.18 (21%) in optB88-vdW and 0.27 (30%) in RPBE. These are too few for a pass.", "A lower arrangement may exist. A fragment that is no step's reactant has seldom had such a start.", "Of 161 random states and tops on covered faces, a search twice as long from another seed found one lower by over 0.1 eV for 29 (18%), by 1.12 eV at most, and only a higher one for 25. It found one for 1 of the 2 that had none.", "In 14 random cases with no spin in the narrower cells, VASP's r²SCAN+rVV10 gave the saddles' heights over their two ends within 0.008 eV of this program's on average (1.0% of their mean size), and 0.04 eV at worst."], "outcome": "The top is a saddle that was converged on DFT's forces, with a negative curvature along its mode. DFT relaxations from its two sides gave the structures before and after it. Those could stop at 0.05 eV/Å, so either may be a shelf and no true minimum.", "top_above_the_reactants_eV": {"covered": {"rev-vdW-DF2": 0.29, "r²SCAN+rVV10": 0.54, "optB88-vdW": 0.38, "RPBE": 0.75, "range": "0.46 eV, 94% of their mean size (0.25 eV without RPBE)"}, "clean": {"rev-vdW-DF2": 0.18, "r²SCAN+rVV10": 0.24, "optB88-vdW": 0.15, "RPBE": 0.06}}, "top_above_the_free_molecule_eV": {"covered": {"rev-vdW-DF2": -3.47, "r²SCAN+rVV10": -3.34, "optB88-vdW": -4.05, "RPBE": -0.95, "range": "3.10 eV, 105% of their mean size (0.71 eV without RPBE)", "signs": "agree"}, "clean": {"rev-vdW-DF2": -4.66, "r²SCAN+rVV10": -4.82, "optB88-vdW": -4.87, "RPBE": -2.59}}, "top_above_the_products_eV": {"covered": {"rev-vdW-DF2": 2.81, "r²SCAN+rVV10": 3.16, "optB88-vdW": 2.82, "RPBE": 2.96, "range": "0.35 eV, 12% of their mean size (0.35 eV without RPBE)"}, "clean": {"rev-vdW-DF2": 1.17, "r²SCAN+rVV10": 1.41, "optB88-vdW": 1.09, "RPBE": 1.14}}, "reaction_energy_eV": {"covered": {"r²SCAN+rVV10": -2.61, "optB88-vdW": -2.44, "RPBE": -2.21, "signs": "agree"}, "clean": {"rev-vdW-DF2": -0.98, "r²SCAN+rVV10": -1.18, "optB88-vdW": -0.94, "RPBE": -1.08}}, "rise_of_the_top_from_the_clean_face_eV": {"rev-vdW-DF2": 1.19, "r²SCAN+rVV10": 1.48, "optB88-vdW": 0.81, "RPBE": 1.64, "range": "0.83 eV, 65% of their mean size (0.67 eV without RPBE)", "signs": "agree"}, "entrance": "PET-MAD pressed the molecule through the layer onto the slab and lifted it off in several ways, and DFT relaxed only the highest point of the lowest one or two, with the height of its centre held and springs that keep its bonds from stretching far, which can raise it. A point whose layer then moved by over 0.8 Å is passed over, so the easiest way in may be lower. It lay 3.2 Å from the slab, and at -0.52 eV against the free molecule in rev-vdW-DF2. So no clear barrier over the gas was seen, but the potential may hide one further in. The layer moved by up to 0.4 Å in that relaxation, so a point further in may lie higher.", "rates": {"about": "By transition-state theory, at kT/h over the highest in free energy of the top and the two sides, with no tunnelling, diffusion or count of equivalent paths. Where two fragments meet, a constant is per site, and is to be multiplied by both coverages. The adsorbate's atoms vibrate harmonically on a rigid slab, with imaginary modes and those under 50 cm⁻¹ raised to that, which understates the entropy of what is loosely bound. They leave out the layer's own vibrations and the entropy of its arrangements.", "°C": [200, 300, 400], "forward": {"rev-vdW-DF2_zero_point_change_to_the_top_eV": 0.03, "rev-vdW-DF2_prefactor_over_the_top_at_300_°C_per_s": "2.7e+11", "log10_rate_constant_per_s": {"rev-vdW-DF2": [8.0, 8.6, 9.0], "r²SCAN+rVV10": [5.3, 6.4, 7.1], "optB88-vdW": [7.1, 7.8, 8.4], "RPBE": [3.2, 4.6, 5.6], "range": [4.8, 4.0, 3.4], "range_without_RPBE": [2.7, 2.2, 1.9]}}, "backward": {"rev-vdW-DF2_zero_point_change_to_the_top_eV": -0.02, "rev-vdW-DF2_prefactor_over_the_top_at_300_°C_per_s": "1.2e+12", "log10_rate_constant_per_s": {"rev-vdW-DF2": [-17.6, -12.4, -8.8], "r²SCAN+rVV10": [-21.3, -15.5, -11.4], "optB88-vdW": [-17.8, -12.6, -8.9], "RPBE": [-19.3, -13.8, -9.9], "range": [3.7, 3.1, 2.6], "range_without_RPBE": [3.7, 3.1, 2.6]}}, "from_the_gas": {"about": "Of an ideal gas that is trapped at every collision, and then either leaves or takes this step, on 15 sites a nm². It assumes a free way to where the path begins, which may be a ready hole in the layer, so the real chance may be orders of magnitude lower.", "collisions_per_site_and_s_at_10_Pa": [4900.0, 4500.0, 4100.0], "log10_chance_per_collision_if_the_way_in_is_free": {"rev-vdW-DF2": [0.0, 0.0, 0.0], "r²SCAN+rVV10": [0.0, 0.0, 0.0], "optB88-vdW": [0.0, 0.0, 0.0], "RPBE": [-0.1, -1.0, -1.9], "range": [0.1, 1.0, 1.9], "range_without_RPBE": [0.0, 0.0, 0.0]}}}, "in_rev-vdW-DF2": {"apart": {"Cu(dmap)2*": "Cu to 1 Al; O to 1 Al (×2); Cu to a spectator's O", "Cu(dmap)*": "Cu to 3 Al and 1 Cu; O to 1 Al", "dmap*": "O to 2 Al; N to 1 Al"}, "along_the_path": {"before": {"eV_against_the_top_on_the_structures_mesh": -0.16, "parting_Cu1–O8_Å": 2.15, "bonded": "Cu to 3 Al; O to 1 Al; N to 1 Al; O to 2 Al"}, "top": {"eV_against_the_top_on_the_structures_mesh": 0.0, "parting_Cu1–O8_Å": 3.32, "bonded": "Cu to 2 Al; O to 1 Al; N to 1 Al; O to 2 Al"}, "after": {"eV_against_the_top_on_the_structures_mesh": -0.73, "parting_Cu1–O8_Å": 4.54, "bonded": "Cu to 3 Al and 1 Cu; O to 1 Al; N to 1 Al; O to 2 Al"}}, "at_the_top": {"bonds_to_the_slab_Å": {"Cu1–Al(s)": [2.37, 2.38], "O8–Al(s)": [1.78], "N12–Al(s)": [2.08], "O27–Al(s)": [1.85, 1.96]}, "own_bonds_Å": {"C2–C6": 1.53, "C6–O8": 1.41, "C6–C9": 1.55, "C9–N12": 1.5, "N12–C13": 1.49, "N12–C17": 1.49, "C21–C25": 1.52, "C25–O27": 1.45, "C25–C28": 1.53, "Cu1–N31": 2.07, "C28–N31": 1.5, "N31–C32": 1.48, "N31–C36": 1.48}, "bader_charge_e": -2.13, "bader_charges_e": {"Cu1": -0.47, "C2": 0.03, "C6": 0.56, "O8": -1.33, "C9": 0.27, "N12": -1.09, "C13": 0.28, "C17": 0.29, "C21": 0.02, "C25": 0.47, "O27": -1.42, "C28": 0.29, "N31": -0.94, "C32": 0.28, "C36": 0.29}, "work_function_eV": {"the_layer_alone": 4.24, "with_it": 2.88}, "wavenumbers_cm-1": "43i 65 73 82 85 88 111 122 132 145 152 174 176 186 204 221 238 241 245 258 261 283 290 303 317 320 345 353 360 404 429 441 449 472 485 519 535 581 595 809 832 834 864 897 907 914 952 974 982 997 1008 1043 1045 1076 1086 1086 1094 1102 1119 1142 1159 1166 1177 1216 1220 1275 1276 1289 1300 1319 1343 1355 1356 1360 1373 1384 1392 1407 1410 1423 1425 1428 1432 1435 1439 1443 1444 1447 1448 1450 1455 1464 1470 2857 2871 2875 2879 2889 2917 2922 2934 2936 2940 2946 2976 2996 3002 3006 3012 3014 3022 3024 3028 3050 3053 3064 3071", "to_the_nearest_spectators_Å": ["H35–O(l) 2.33", "O8–O(l) 2.73", "O27–O(l) 2.93"], "structure_Å": "Cu1 0.00 0.00 1.06; C2 -3.45 -2.31 3.93; H3 -2.44 -2.30 4.35; H4 -4.17 -2.00 4.70; H5 -3.68 -3.35 3.63; C6 -3.53 -1.41 2.70; H7 -4.58 -1.44 2.33; O8 -2.64 -1.89 1.72; C9 -3.18 0.06 3.06; H10 -2.96 0.15 4.14; H11 -2.26 0.32 2.50; N12 -4.17 1.13 2.74; C13 -3.56 2.43 3.14; H14 -3.33 2.41 4.22; H15 -4.25 3.25 2.92; H16 -2.63 2.58 2.58; C17 -5.40 0.94 3.55; H18 -5.89 0.00 3.27; H19 -6.09 1.77 3.36; H20 -5.13 0.92 4.62; C21 2.25 4.14 3.14; H22 2.44 4.05 4.22; H23 1.31 4.69 2.99; H24 3.06 4.71 2.68; C25 2.18 2.75 2.50; H26 3.15 2.25 2.68; O27 2.05 2.89 1.06; C28 1.06 1.94 3.14; H29 0.09 2.39 2.89; H30 1.21 2.03 4.23; N31 0.96 0.47 2.83; C32 2.29 -0.18 2.82; H33 2.15 -1.26 2.64; H34 2.80 -0.04 3.80; H35 2.92 0.23 2.03; C36 0.16 -0.16 3.91; H37 0.73 -0.15 4.86; H38 -0.77 0.41 4.05; H39 -0.09 -1.19 3.63; Al(s) -0.29 1.54 -0.74; Al(s) 0.05 -1.51 -0.77; Al(s) -2.71 -1.35 0.02; Al(s) -4.68 1.32 0.73; Al(s) 3.46 2.46 -0.07; Al(s) 0.99 4.06 -0.09; O(l) 4.31 0.88 0.28; O(l) -4.25 -0.38 0.10; O(l) 4.94 3.23 0.73"}}, "notes": ["Cu(dmap)2* is bound differently on the clean face (Cu to 4 Al and 1 Cu; O to 1 Al; N to 1 Al; O to 2 Al), so the two faces' values are of unlike states.", "Cu(dmap)* is bound differently on the clean face (Cu to 4 Al and 1 Cu; O to 2 Al), so the two faces' values are of unlike states.", "Some of the clean face's values are from a cell of another width.", "On the clean face, the Cu–O distance is already 2.28 Å in the minimum before the saddle, which is past what counts as a bond. "], "doubts": ["Some of these results are doubtful; see the notes after them."], "notes_on_the_results": {"doubts": ["Cu(dmap)2*, with the layer, moves an atom of the slab by about 1.58 Å, so it doesn't simply lie on the face as that was cut.", "In rev-vdW-DF2 3 of 5 starts of Cu(dmap)2* didn't stay as they were. The lowest of those became Cu* + 2 dmap*, 1.69 eV below the given state, which may be short-lived.", "On PET-MAD 35 of 112 starts of Cu(dmap)2* broke up, so it may split where it reaches the slab, as most of those starts put it in a ready hole in the layer. Its state is only the lowest that stayed whole.", "Cu(dmap)2* on the clean face is 0.27 eV higher in rev-vdW-DF2 in the lowest pose found with no bond past the usual limit.", "Cu(dmap)*, with the layer, moves an atom of the slab by about 1.66 Å, so it doesn't simply lie on the face as that was cut.", "dmap*, with the layer, moves an atom of the slab by about 1.23 Å, so it doesn't simply lie on the face as that was cut.", "The top, with the layer, moves an atom of the slab by about 1.61 Å, so it doesn't simply lie on the face as that was cut."]}, "run_times": ["a search for a fragment's layers with the learned potential PET-MAD (145 atoms): 3,817 s on 16 vCPUs (AMD EPYC).", "anneals by molecular dynamics, and relaxations with a learned potential, and not DFT (130 atoms): 143 s on one shared H100.", "relaxations with a learned potential, and not DFT (130 atoms): 1 s on one shared H100.", "rev-vdW-DF2 relaxation of a slab in our DFT code, 5 runs (130 atoms): 97 to 301 s each on 16 vCPUs (AMD EPYC, Intel Xeon).", "rev-vdW-DF2 single point on a slab in our DFT code, with a search for lower electronic states, 4 runs (130 to 169 atoms): 48 to 740 s each on 16 vCPUs (AMD EPYC, Intel Xeon).", "a search for a fragment's poses with the learned potential PET-MAD (149 atoms): 1,717 s on 16 vCPUs (AMD EPYC).", "a search for a step's saddles with the learned potential PET-MAD, 3 runs (149 to 169 atoms): 771 to 3,185 s each on 16 vCPUs (AMD EPYC).", "a search for a fragment's poses among spectators with the learned potential PET-MAD (169 atoms): 3,091 s on 16 vCPUs (AMD EPYC).", "rev-vdW-DF2 search for a saddle and its ends in our DFT code, with the learned potential PET-MAD choosing the steps (169 atoms): 1,139 s on 16 vCPUs (AMD EPYC).", "r²SCAN+rVV10 single point on a slab in our DFT code, with a search for lower electronic states, 2 runs (130 to 169 atoms): 498 to 872 s each on 16 vCPUs (Intel Xeon).", "optB88-vdW single point on a slab in our DFT code, with a search for lower electronic states, 2 runs (130 to 169 atoms): 195 to 275 s each on 16 vCPUs (Intel Xeon).", "RPBE single point on a slab in our DFT code, with a search for lower electronic states, 2 runs (130 to 169 atoms): 74 to 128 s each on 16 vCPUs (AMD EPYC, Intel Xeon).", "rev-vdW-DF2 force constants of an adsorbate by finite differences in our DFT code, 7 runs (169 atoms): 744 to 2,144 s each on 16 vCPUs (AMD EPYC, Intel Xeon)."]}